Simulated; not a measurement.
{"formula": "WSe2", "space_group": "P6_3/mmc", "property": "the optical frequencies, with the atoms that move in each", "method": {"name": "lattice dynamics at Γ, starting from the crystal as relaxed in PBE0", "program": "our DFT code", "run_in": "PBE0", "as_run": ["Our DFT code calculated the vibrations at Γ by perturbation theory in PBE0, for the relaxed crystal."], "in_general": "The harmonic frequencies at the zone centre of the primitive cell are calculated in the ground state's own method and magnetic order, for a metal or an insulator. They leave out the longitudinal shift, anharmonicity and the rest of the zone, so they can't show that a crystal is stable. Against 15 or more crystals' measurements, r²SCAN's and HSE06's highest frequency was typically 2 or 3% off, more if soft. Our DFT code gives the force constants, or VASP the forces on displaced atoms, from which our own scripts take them. The scripts impose the crystal's symmetry and the acoustic sum rule, and find the modes."}, "notes": ["Our DFT code calculated the vibrations at Γ by perturbation theory in PBE0, for the relaxed crystal."], "caution": "Some of these results are doubtful; see the notes after them.", "structure": {"cell": {"a": 3.286, "c": 14.768}, "sites": [["W", "2c", "1/3", "2/3", 0.25], ["Se", "4f", "1/3", "2/3", 0.6374]], "relaxed_in": "PBE0", "starting_structure": "a measured one from the Crystallography Open Database"}, "values": {"lowest_optical_vibration_at_Γ_in_cm⁻¹": 6, "highest_vibration_at_Γ_without_the_longitudinal_shift_in_cm⁻¹": 321}, "notes_on_the_results": {"notes": ["Optical vibrations at Γ in cm⁻¹, each with the element that has the largest share of its kinetic energy: 6 (×2, 54% W), 8 (54% W), 180 (×2, 100% Se), 181 (×2, 100% Se), 257 (×2, 54% Se), 257 (×2, 54% Se), 258 (100% Se), 258 (100% Se), 320 (54% Se), 321 (54% Se). In a polar crystal these are the transverse frequencies.", "The lowest frequency is too near zero to tell whether the crystal would distort, since for such a vibration a real one under 20 cm⁻¹ can't be told from an imaginary one.", "Each element's frequency in cm⁻¹, if one of its atoms moved in every primitive cell, all in step, with the other atoms held, as a root mean square over sites and directions: W 190 and Se 207. That leaves out the forces between an atom and its own copies, the nearest 3.3 Å away, so an atom that moved alone could be far faster. The root mean square of all the frequencies at Γ, with the three acoustic ones as zero, is 202 cm⁻¹."], "on_the_method": {"caveats": ["The lowest frequency is too near zero to tell whether the crystal would distort, since for such a vibration a real one under 20 cm⁻¹ can't be told from an imaginary one."]}}, "run_times": {"this_calculation": ["Our DFT code, PBE0 DFPT Γ-point phonons with their ground state (6 atoms, 128 k-points): 89 s on 32 vCPUs (AMD EPYC)."]}}